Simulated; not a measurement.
{"formula": "MnTi5N6", "space_group": "C2/m", "property": "altermagnetism and spin splitting", "method": {"name": "r²SCAN", "program": "dft", "known_error": "Its classing of a given order agreed with a second analysis for all 137 antiferromagnets in our tests, so it is as sure as the calculated order and structure."}, "notes": ["The remaining notes are on the crystal's structure and ground state.", "r²SCAN can give a metal moments that are too large, or that the real one lacks, and can choose the wrong order."], "structure": {"cell": {"a": 5.204, "b": 9.005, "c": 5.204, "beta": 109.53}, "sites": [["Mn", "2a", 0, 0, 0], ["Ti", "2d", 0, 0.5, 0.5], ["Ti", "4g", 0, 0.3344, 0], ["Ti", "4h", 0, 0.162, 0.5], ["N", "4i", 0.2547, 0, 0.7485], ["N", "8j", 0.2449, 0.3302, 0.7439]], "relaxed_in": "r²SCAN", "starting_structure": "a calculated one from the Alexandria database"}, "values": {"is_altermagnet": false, "largest_spin_moment_within_a_sphere_μB": 3.74}, "ground_state": {"method": "r²SCAN", "program": "dft", "energy_above_hull_meV_per_atom": 23, "magnetic_order": "antiferromagnetic"}, "notes_on_the_results": {"notes": ["In the calculated order, spins are opposed in 5/8 of the Mn–Mn pairs at 5.20 Å and in half at 6.00 Å. The real crystal's pattern can be another.", "It isn't an altermagnet, since a translation takes one spin's atoms to the other's, which makes the two spins' bands the same at every k-point. None of the orders that were searched is one."]}}